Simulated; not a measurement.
{"formula": "C10H8Cl2N2S2Si", "space_group": "P-1", "property": "refractive index and optical absorption", "method": {"name": "r²SCAN+rVV10 by independent particles, moved to HSE06's gap, without excitons, local fields, phonons or spin–orbit coupling", "program": "dft", "known_error": "In our tests on three crystals of molecules or rare-gas atoms the refractive index was 6 to 9% too high, partly because their relaxed cells are denser than the measured ones."}, "notes": ["Local fields, which are strong in a molecule or a molecular ion, would lower the index most along its bonds, and can halve the birefringence.", "The onsets rest on HSE06's gap, which is too narrow in such crystals, and leave out excitons, which lower a real edge and so take back much of that error, or reverse it. In our two tests, that gap lay 0.3 and 0.4 eV above the measured edge of absorption.", "Coordinates of k are in the reciprocal axes of the conventional cell.", "The remaining notes are on the crystal's structure and ground state.", "In a crystal of molecules, the gap in r²SCAN+rVV10 was typically 35 to 45% narrower than by G₀W₀ in our tests."], "values": {"refractive_index_at_long_wavelengths": 1.89, "electronic_permittivity": 3.59, "refractive_index_at_589_nm": 1.96, "refractive_index_at_589_nm_by_polarisation": {"at 37° from c": 1.9, "at 34° from a": 1.92, "at 38° from b": 2.06}, "birefringence_at_long_wavelengths": 0.123, "birefringence_at_589_nm": 0.155, "abbe_number": 17, "onset_of_direct_absorption_at_1_per_μm_eV": 3.51, "onset_above_band_gap_eV": 0.04, "onset_of_direct_absorption_at_10_per_μm_eV": 3.89, "direct_absorption_at_589_nm_per_μm": 0, "efficiency_of_an_ideal_solar_cell_0.5_μm_thick_by_direct_absorption_percent": 1.2}, "structure": {"cell": {"a": 6.963, "b": 8.034, "c": 12.055, "alpha": 83.22, "beta": 87.16, "gamma": 67.05}, "sites": [["N", "2i", 0.1698, 0.2041, 0.386], ["N", "2i", 0.3242, 0.0735, 0.1872], ["H", "2i", 0.1972, 0.9682, 0.4854], ["H", "2i", 0.2093, 0.0052, 0.9303], ["H", "2i", 0.21, 0.3168, 0.9177], ["H", "2i", 0.2734, 0.5575, 0.4495], ["H", "2i", 0.3288, 0.058, 0.6487], ["H", "2i", 0.3665, 0.3579, 0.6287], ["H", "2i", 0.4885, 0.6233, 0.1703], ["H", "2i", 0.4748, 0.2462, 0.136], ["Si", "2i", 0.0481, 0.2096, 0.2438], ["C", "2i", 0.1881, 0.3672, 0.3731], ["C", "2i", 0.2178, 0.0956, 0.4823], ["C", "2i", 0.2615, 0.4261, 0.4598], ["C", "2i", 0.2909, 0.1469, 0.5713], ["C", "2i", 0.3128, 0.3136, 0.5593], ["C", "2i", 0.3245, 0.9034, 0.1996], ["C", "2i", 0.34, 0.0331, 0.894], ["C", "2i", 0.3407, 0.2077, 0.8853], ["C", "2i", 0.4914, 0.758, 0.1621], ["C", "2i", 0.4876, 0.1067, 0.1421], ["S", "2i", 0.0944, 0.9113, 0.2642], ["S", "2i", 0.0989, 0.4728, 0.2418], ["Cl", "2i", 0.0822, 0.7205, 0.9242], ["Cl", "2i", 0.261, 0.7059, 0.6765]], "relaxed_in": "r²SCAN+rVV10", "starting_structure": "a measured one from the Crystallography Open Database"}, "ground_state": {"method": "r²SCAN+rVV10", "program": "dft", "energy_above_hull_meV_per_atom": 245, "magnetic_order": "none"}, "notes_on_the_results": {"notes": ["Every transition is moved up by 0.73 eV, which makes the least direct gap 3.51 eV, as in HSE06. The band gap in HSE06 is 3.46 eV, and without phonons nothing is absorbed between the two.", "The transition across r²SCAN+rVV10's least direct gap, at a point near k = (0.06, 0.03, −0.1), is weak: its Kane energy 2|p|²/m is 0.11 eV, as a mean over polarisations. The first transition at that point whose mean Kane energy is 1 eV or more lies 1.15 eV higher.", "Some polarisation reaches 1 per μm at 3.51 eV, and at 3.72 eV all of them do, a spread of 0.22 eV. The first polarisation lies at 34° from b and the last at 14° from c, 89° apart.", "Up to 11 eV, the mean ε₂, smoothed by 0.1 eV, has peaks of 2.3 at 4.1 eV, 2.7 at 4.8 eV, 2.9 at 6.4 eV and 2.7 at 7.2 eV."]}, "run_times": {"this_property": ["HSE06 single point with band energies (50 atoms, 18 k-points, bands at 9 k-points): 65 s on 32 vCPUs (Intel Xeon).", "r²SCAN+rVV10 single point with independent-particle optics (50 atoms, 32 k-points, 8-point k-mesh for the optics, 226 bands, k·p interpolation between the k-points): 36 s on 16 vCPUs (AMD EPYC).", "r²SCAN+rVV10 single point with independent-particle optics (50 atoms, 32 k-points, 1 k-point for the optics, 75 empty bands): 30 s on 16 vCPUs (AMD EPYC).", "Together these used 52 vCPU-minutes."]}}